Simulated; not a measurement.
{"defect": "interstitial F", "place": "1.1 Å from the electrode's outer plane at interface 1", "stack": "orthorhombic Hf₀.₅Zr₀.₅O₂ between TiN(111) electrodes", "series": ["Interstitial F, in a stack of orthorhombic Hf₀.₅Zr₀.₅O₂ between TiN(111) electrodes, by its depth", "Interstitials at interface 1, in a stack of orthorhombic Hf₀.₅Zr₀.₅O₂ between TiN(111) electrodes, by the element", "Interstitial F at the interface, for orthorhombic Hf₀.₅Zr₀.₅O₂ between electrodes, by the electrode"], "model": "The clean cell has 356 atoms and an area of 160 Å², with sides of 15.2 and 10.5 Å. It repeats the electrode and the oxide with no vacuum, so it's a shorted capacitor with two interfaces, whose outer planes of metal are 17.9 Å apart. The electrode is 7 atomic planes of rock-salt TiN(111), ending in Ti. It's strained by +1.6% and +1.3% in the plane, to fit the oxide, which has r²SCAN's lattice. The oxide has its exact formula, with no further oxygen for the electrode. Its interior is polarised across the layers, from interface 2 towards interface 1, and its planes of Hf and Zr alternate. From interface 1 to 2, its planes of 12 cations have 12, 24, 24, 24, 24, 24 and 12 O atoms before, between and after them. The learned potential PET-MAD annealed its faces from 2200 K, with springs that kept the electrode whole and the layers from mixing. r²SCAN took the lowest of 3 such stacks, tried 28 local disturbances on it (none of the last round lowered it by over 0.06 eV), and relaxed its atoms and period. It is one model, and a real interface has many structures.", "method": "Plane-wave PAW DFT, with waves that fade out about a cutoff of 510 eV and end at 561, a shifted 2×2×1 k-mesh and 0.2 eV of Gaussian smearing, extrapolated to none. The meta-GGA r²SCAN relaxed all the atoms. The screened hybrid HSE06, the meta-GGA LAK and the GGA PBEsol are single points on its structures. Each functional's last run had a search for lower electronic states, and a free spin unless a note says otherwise. A hybrid gives the oxide the widest gap of these, and is the least suited to the metal. The learned potential PET-MAD tried it in 14 voids of this region, and relaxed 30 more starts around the best. r²SCAN relaxed 4 of the resulting forms. Before r²SCAN's lowest form was chosen, another learned potential relaxed 64 distortions of the best so far, and r²SCAN relaxed 1 of the new forms that it gave. The lattice is the clean stack's. Every formation energy includes r²SCAN's step to a 4×4×1 mesh, which is +0.02 eV. The oxide's band edges are its bulk's in the same functional, lined up by the potential at its inner atoms. The cell is neutral, so any charge on the defect comes from the electrodes, whose Fermi level sets it. Every value is for this cell's 6.3 × 10¹³ defects per cm², with no correction to a lone defect. Inside the oxide that density favours smaller charges, lowers a positive defect's levels and raises a negative one's. No value has vibrations or temperature.", "known_errors": "Against 10 measured barriers for electrons, in stacks with stoichiometric interfaces, HSE06 was 1.34 eV off on average (42% of their size), mostly too low. That failed our check, as it did no better between like cases than predicting no change. Against 8 measured barriers for electrons, in stacks with oxidised interfaces, HSE06 was 0.80 eV off on average (25% of their size), mostly too low. That failed our check, as it did no better between like cases than predicting no change. A defect's shift of the barrier had the measured sign in 9 of 9 cases in HSE06, as a median over sites, though 7 of those medians were under 0.1 eV. No formation energy or size of a shift was checked. Where this model's barriers differ from a real gate's, a defect inside the oxide can take another charge there, and its energy differs by about its charge times that. In r²SCAN, doubling the cell's area (at one k-point) lowered the formation energies of charged defects inside the oxide by 0.07 to 0.21 eV in HfO₂ (four cases, averaging 3.5% of their mean size) and by 0.4 to 0.5 eV in SiO₂ (three, 23%). It moved two in amorphous Al₂O₃ by −0.1 and +0.7 eV, the second of which had rebuilt the small cell's glass, and two at an interface by up to 0.06 eV. A harder search, from other random starts, agreed within 0.02 eV in 22 of 23 sampled cases, and lowered one O vacancy in a glass by 1.4 eV (23%). Both used only PET-MAD. Further starts from another learned potential lowered 5 of 50 cases by over 0.1 eV, by a median of 0.4 eV (19%) and up to 4.8, and the method says whether this case had those. No search annealed, so a lower form can still be missed, above all in a glass.", "notes": ["In HSE06, LAK, r²SCAN and PBEsol the oxide's inner atoms hold a little charge at the Fermi level, in the tails of the electrode's states or in states of their own.", "With a free spin HSE06 makes a false magnet of this electrode (0.10 μB on its average atom), so its values here have no spin."], "conventions": "A formation energy exchanges atoms with F₂ molecules. Edges and peaks count from the Fermi level, and the near atoms' places from the defect, with z rising through the oxide from interface 1 to 2. The barrier runs from the Fermi level to the oxide's conduction edge. The bands' shift fades towards a far electrode because the two are shorted. The barrier's shift follows that of the bands back to the nearer interface, and a positive one raises the electrode's effective work function. A peak is one in the density of Kohn–Sham states on the oxide's atoms near the defect, between −5 and +2.8 eV, and isn't a charge transition level. An orbital of both spins that lay wholly on those atoms would count as two states.", "formation_energy_eV": {"HSE06": -4.53, "LAK": -4.79, "r²SCAN": -4.81, "PBEsol": -4.41}, "electron_barrier_of_the_clean_interface_eV": {"HSE06": 0.73, "LAK": 0.5, "r²SCAN": 0.49, "PBEsol": 0.39}, "shift_of_that_barrier_eV": {"HSE06": -0.01, "LAK": -0.01, "r²SCAN": -0.01, "PBEsol": 0.0}, "agreement_of_the_functionals": {"formation_energy": "the same sign in all, with a spread of 0.40 eV, or 9% of its mean size", "shift_of_the_barrier": "within 0.02 eV of zero in all, with a spread of 0.01 eV"}, "relaxed_structure": {"r²SCAN": {"bonds_angstrom": {"F357": {"Zr160": 2.16, "Ti131": 2.2, "Ti132": 2.22, "Ti135": 2.24}}, "largest_move_of_a_host_atom_angstrom": {"within 5 Å": 0.18, "beyond": 0.08}, "near_atoms_angstrom": {"F357": [0.0, 0.0, 0.0], "Zr160": [1.05, 0.79, 1.71], "Ti131": [-1.6, -0.93, -1.2], "Ti132": [0.08, 1.86, -1.2], "Ti135": [1.61, -1.05, -1.15], "O174": [-0.42, -0.48, 2.52], "O148": [2.7, -0.08, 0.34], "N111": [-1.44, 0.85, -2.23], "N115": [1.54, 0.8, -2.22], "N110": [0.03, -1.76, -2.27], "O143": [-1.29, 2.59, 0.01], "O141": [-1.33, -2.59, -0.05], "O144": [-2.92, -0.18, 0.3], "O147": [1.57, 2.47, 0.32], "O145": [1.56, -2.78, 0.3], "O169": [-0.47, 2.09, 2.57], "Ti93": [0.05, -0.07, -3.45]}}}, "other_minima_without_the_electronic_search": {"r²SCAN": [{"eV_higher": 0.09, "bonded_to": "two Zr and one Ti"}, {"eV_higher": 0.14, "bonded_to": "three Ti and two Zr"}, {"eV_higher": 0.48, "bonded_to": "two Zr and one Ti"}]}, "electrons": {"HSE06": {"oxide_edges_nearest_the_defect_in_the_clean_stack_eV": {"valence": -4.83, "conduction": 0.73}, "those_edges_as_the_layer_of_defects_shifts_them_eV": {"valence": -4.83, "conduction": 0.74}, "peaks_that_it_adds_in_that_gap": "none found", "bader_electrons_gained_by_the_electrode": -0.41, "bader_charges": {"F357": -0.85, "Zr160": 2.67, "Ti131": 1.81, "Ti132": 1.81, "Ti135": 1.76}, "their_changes_from_the_clean_stack": {"Zr160": 0.59, "Ti131": 0.11, "Ti132": 0.23, "Ti135": 0.19}, "shift_of_the_oxide's_bands_eV_by_distance_from_that_interface": {"4 Å": 0.0, "7 Å": 0.0, "9 Å": 0.0, "12 Å": 0.01, "14 Å": 0.01}}, "LAK": {"oxide_edges_nearest_the_defect_in_the_clean_stack_eV": {"valence": -4.08, "conduction": 0.5}, "those_edges_as_the_layer_of_defects_shifts_them_eV": {"valence": -4.07, "conduction": 0.51}, "peaks_that_it_adds_in_that_gap": "none found", "bader_electrons_gained_by_the_electrode": -0.34, "bader_charges": {"F357": -0.85, "Zr160": 2.65, "Ti131": 1.83, "Ti132": 1.84, "Ti135": 1.79}, "their_changes_from_the_clean_stack": {"Zr160": 0.66, "Ti131": 0.1, "Ti132": 0.21, "Ti135": 0.18}, "spin_on_the_near_atoms_muB": 0.04, "shift_of_the_oxide's_bands_eV_by_distance_from_that_interface": {"4 Å": 0.0, "7 Å": 0.0, "9 Å": 0.0, "12 Å": 0.0, "14 Å": 0.01}}, "r²SCAN": {"oxide_edges_nearest_the_defect_in_the_clean_stack_eV": {"valence": -3.97, "conduction": 0.49}, "those_edges_as_the_layer_of_defects_shifts_them_eV": {"valence": -3.96, "conduction": 0.49}, "peaks_that_it_adds_in_that_gap": "none found", "bader_electrons_gained_by_the_electrode": -0.42, "bader_charges": {"F357": -0.84, "Zr160": 2.61, "Ti131": 1.77, "Ti132": 1.78, "Ti135": 1.73}, "their_changes_from_the_clean_stack": {"Zr160": 0.56, "Ti131": 0.12, "Ti132": 0.23, "Ti135": 0.2}, "spin_on_the_near_atoms_muB": 0.02, "shift_of_the_oxide's_bands_eV_by_distance_from_that_interface": {"4 Å": 0.0, "7 Å": 0.0, "9 Å": 0.0, "12 Å": 0.01, "14 Å": 0.01}}, "PBEsol": {"oxide_edges_nearest_the_defect_in_the_clean_stack_eV": {"valence": -3.49, "conduction": 0.39}, "those_edges_as_the_layer_of_defects_shifts_them_eV": {"valence": -3.48, "conduction": 0.39}, "peaks_that_it_adds_in_that_gap": "none found", "bader_electrons_gained_by_the_electrode": -0.47, "bader_charges": {"F357": -0.81, "Zr160": 2.49, "Ti131": 1.68, "Ti132": 1.69, "Ti135": 1.65}, "their_changes_from_the_clean_stack": {"Zr160": 0.48, "Ti131": 0.13, "Ti132": 0.24, "Ti135": 0.21}, "spin_on_the_near_atoms_muB": 0.0, "shift_of_the_oxide's_bands_eV_by_distance_from_that_interface": {"4 Å": 0.0, "7 Å": 0.0, "9 Å": 0.0, "12 Å": 0.01, "14 Å": 0.01}}}, "run_times": ["survey of an interstitial's places with the learned potential PET-MAD (357 atoms): 156 s on 16 vCPUs (Intel Xeon).", "search of the defect's forms with the learned potential PET-MAD (357 atoms): 438 s on 16 vCPUs (Intel Xeon).", "relaxation with r²SCAN (356 atoms): 15 s on one H200.", "single point with r²SCAN (356 atoms): 3,447 s on 32 vCPUs (AMD EPYC).", "relaxation with r²SCAN, 5 runs (357 atoms): 1,756 to 4,635 s each on 32 vCPUs (AMD EPYC, AMD EPYC 9755, Intel Xeon).", "relaxations with a learned potential, and not DFT (357 atoms): 13 s on one shared H100.", "single point with r²SCAN, 2 runs (357 atoms): 113 to 126 s each on one H100.", "single point with r²SCAN (356 atoms): 243 s on one H200.", "single point with HSE06, 2 runs (356 atoms): 126 to 2,699 s each on one H200.", "single point with HSE06 (357 atoms): 146 s on one H100.", "single point with LAK (356 atoms): 6,548 s on 32 vCPUs (AMD EPYC).", "single point with LAK (357 atoms): 198 s on one H100.", "single point with PBEsol (356 atoms): 561 s on 32 vCPUs (AMD EPYC).", "single point with PBEsol (357 atoms): 45 s on one H100."]}